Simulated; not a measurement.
{"formula": "V2Mo", "space_group": "I4/mmm", "property": "Bader charges", "method": {"name": "r²SCAN, with Bader's analysis of the density", "program": "our DFT code", "known_error": "In our tests on over 100 crystals, our DFT code's and VASP's mean charges of an element differed by 0.01 e in the median, and by about 0.3 e at most, in perchlorates, where our DFT code's match a calculation with all the electrons."}, "notes": ["A Bader charge is not an oxidation state: in a salt it's usually smaller, and in an alloy it also counts how the atoms share the space.", "Our own script averages the atoms' charges, and gives any maximum of the density on a bond between two like atoms of a non-metal or metalloid to those atoms.", "Electrons between the atoms, as in an electride, count as an atom's unless the density has a maximum there."], "values": {"mean_charges_e": {"V": 0.4, "Mo": -0.8}, "mean_basin_volumes_Å3": {"V": 11.9, "Mo": 18.1}}, "structure": {"cell": {"a": 3.034, "c": 9.085}, "sites": [["V", "4e", 0, 0, 0.3339], ["Mo", "2a", 0, 0, 0]], "relaxed_in": "r²SCAN", "starting_structure": "a calculated one from the Alexandria database"}, "ground_state": {"method": "r²SCAN", "program": "our DFT code", "energy_above_hull_meV_per_atom": 12, "magnetic_order": "none"}, "run_times": {"this_property": ["Our DFT code, r²SCAN single point with Bader charges (3 atoms, 6,561 k-points): 15 s on 4 vCPUs (AMD EPYC)."]}}